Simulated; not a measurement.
{"formula": "YRh", "space_group": "Pm-3m", "property": "relaxed structure and ground state", "method": {"name": "BLYP", "program": "dft", "in_general": "The crystal is relaxed with density functional theory in a plane-wave PAW code, using BLYP, a GGA functional, with spin. DFT starts from a learned potential's guess (PET-MAD or PET-OMat) where that lies near the starting structure, and from the starting structure too where the guess goes far. A few collinear magnetic orders are tried wherever a moment survives, and the relaxation keeps the starting symmetry unless such an order lowers it. All this is at 0 K, for perfectly ordered crystals, without zero-point energy, spin–orbit coupling, a Hubbard U or long-range dispersion forces."}, "structure": {"cell": {"a": 3.483}, "sites": [["Y", "1a", 0, 0, 0], ["Rh", "1b", 0.5, 0.5, 0.5]], "relaxed_in": "BLYP", "starting_structure": "a measured one from the Crystallography Open Database", "before_relaxation": {"space_group": "Pm-3m", "cell": {"a": 3.407}, "sites": [["Y", "1a", 0, 0, 0], ["Rh", "1b", 0.5, 0.5, 0.5]]}}, "values": {"volume_Å3_per_atom": 21.13, "density_g_per_cm3": 7.54, "formation_energy_eV_per_atom": -0.972, "band_gap_eV": 0.0, "magnetic_order": "none"}, "measured": ["Measured at an unlisted temperature: a = 3.407 Å (Dwight et al., Acta Crystallographica 18, 835, 1965; COD 2310893). The relaxed volume is 6.8% larger."], "notes_on_the_results": {"notes": ["Relaxed YRh: space group Pm-3m, 2 atoms in the primitive cell, 21.13 Å³ per atom, 7.54 g/cm³", "Neighbours: Y has 8 Rh at 3.02 Å and 6 Y at 3.48 Å. Rh has 8 Y at 3.02 Å and 6 Rh at 3.48 Å.", "Formation energy: −0.972 eV per atom, from hcp Y (space group P6_3/mmc) and fcc Rh (space group Fm-3m).", "Magnetism: no moments. No lower state came from starting with parallel spins.", "Band gap (BLYP): none, so it is a metal. The density of states at the Fermi level, averaged over about 0.1 eV, is 0.54 per eV per atom."]}, "run_times": {"this_calculation": ["BLYP single point, 4 runs (2 atoms): from 2 s (256 k-points, spin-polarised) to 4 s (1,372 k-points, light settings) on 4 vCPUs, summing to 12 s.", "BLYP relaxation, 2 runs (2 atoms): 4 s (2,916 k-points, 5 steps) and 8 s (5,324 k-points, 4 steps) on 4 vCPUs.", "BLYP single point with band energies (2 atoms, 11×11×11 k-mesh, bands at 176 k-points): 3 s on 4 vCPUs (AMD EPYC).", "Together these used 1.8 vCPU-minutes."]}}